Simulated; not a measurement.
{"series": "A free film of polar orthorhombic (Pca2₁) Hf0.5Zr0.5O2 with (011) faces, 6 layers of cations thick, at its crystal's own lattice", "what_changes": "what cancels the polarisation's bound charge", "about": "These values are gathered from the members' own records, and the series may have further members that aren't given here. A pair of members is compared in the methods that have both. The methods disagree on it if two put it in opposite orders, each by more than any stated margin, and it's otherwise too close to tell if one is within that margin. Signs are counted likewise. A percentage is null where the mean size is within the margin. Agreement between methods doesn't show that they're right.", "quantities": [{"quantity": "the film's gap, in eV", "methods_and_checks": [{"for": ["nothing"], "about": "Single points, in VASP unless another code is named, on r²SCAN+rVV10 structures that the learned potential PET-MAD searched, at 0 K with static nuclei. One-shot HSE06 is HSE06's energy and levels on r²SCAN+rVV10's orbitals, without self-consistency. The crystals' ionisation energies in HSE06, one-shot or self-consistent, against 9 from photoemission on oxides and GaN: 7% off on average (our mark is 10%), and 3 are too large in size; the changes between them are 71% off (mark 50%), and 24 of 27 go the right way. This missed our marks. A search with twice the effort, from another seed, found a lower form, by over 0.02 J/m², in 0 of 40 bare films that keep their phase. The largest gain was 0.00 J/m², or 0% of their mean surface energy. The records give the forms so found, but a film with no such start may have missed as much. One-shot gaps are wider than self-consistent ones by 10% in TiO2, 32% in CeO2, and within 5% of them in our other compounds that had both."}, {"for": ["1 × (F⁻ added on the polarisation's positive face and O replaced by F on its negative one)"], "about": "Single points, in VASP unless another code is named, on r²SCAN+rVV10 structures that the learned potential PET-MAD searched, at 0 K with static nuclei. One-shot HSE06 is HSE06's energy and levels on r²SCAN+rVV10's orbitals, without self-consistency. The crystals' ionisation energies in HSE06, one-shot or self-consistent, against 9 from photoemission on oxides and GaN: 7% off on average (our mark is 10%), and 3 are too large in size; the changes between them are 71% off (mark 50%), and 24 of 27 go the right way. This missed our marks. A search with twice the effort, from another seed, found a lower form, by over 0.02 J/m², in 3 of 34 films with an ending or moved ions that keep their phase. The largest gain was 0.09 J/m², or 8% of their mean surface energy. The records give the forms so found, but a film with no such start may have missed as much. One-shot gaps are wider than self-consistent ones by 10% in TiO2, 32% in CeO2, and within 5% of them in our other compounds that had both."}, {"for": ["1 × (OH⁻ added on the polarisation's positive face and H⁺ added on its negative one)"], "about": "Single points, in VASP unless another code is named, on r²SCAN+rVV10 structures that the learned potential PET-MAD searched, at 0 K with static nuclei. One-shot HSE06 is HSE06's energy and levels on r²SCAN+rVV10's orbitals, without self-consistency. The crystals' ionisation energies in HSE06, one-shot or self-consistent, against 9 from photoemission on oxides and GaN: 7% off on average (our mark is 10%), and 3 are too large in size; the changes between them are 71% off (mark 50%), and 24 of 27 go the right way. This missed our marks. A search with twice the effort, from another seed, found a lower form, by over 0.02 J/m², in 3 of 34 films with an ending or moved ions that keep their phase. The largest gain was 0.09 J/m², or 8% of their mean surface energy. The records give the forms so found, but a film with no such start may have missed as much. With hydrogen on the faces, the levels depend on which of several nearly tied arrangements is lowest. In 33 of our first 94 watered films with several forms, those within 0.1 eV of each other differed by over 0.5 eV in the vacuum's step, and by up to 1.9 eV, or 30% of an ionisation energy. One-shot gaps are wider than self-consistent ones by 10% in TiO2, 32% in CeO2, and within 5% of them in our other compounds that had both."}], "members": [{"member": "nothing", "note": "A film that we count as having left this phase is 0.51 J/m² lower in r²SCAN+rVV10. Its faces have over 11 μC/cm² of uncancelled charge. Any faces with which it leaves its phase are passed over, so its faces needn't be those that it has at other thicknesses.", "r²SCAN+rVV10": 3.37, "one-shot HSE06": 4.59, "HSE06": 4.43}, {"member": "1 × (F⁻ added on the polarisation's positive face and O replaced by F on its negative one)", "note": "The bare film that its change counts from lies on another cut of the crystal, so that change includes rearranging the film from one cut to the other. The bare film that its change counts from is only metastable, 0.51 J/m² over one that has left the phase, in r²SCAN+rVV10.", "r²SCAN+rVV10": 4.18, "one-shot HSE06": 5.4, "HSE06": 5.23}, {"member": "1 × (OH⁻ added on the polarisation's positive face and H⁺ added on its negative one)", "note": "The bare film that its change counts from lies on another cut of the crystal, so that change includes rearranging the film from one cut to the other. The bare film that its change counts from is only metastable, 0.51 J/m² over one that has left the phase, in r²SCAN+rVV10.", "r²SCAN+rVV10": 4.07, "one-shot HSE06": 5.27, "HSE06": 5.08}], "agreement": {"margin": 0.05, "all methods": {"on_each_member's_sign": {"agree": 3, "disagree": 0}, "on_each_pair's_order": {"agree": 3, "disagree": 0}}, "one-shot HSE06 against r²SCAN+rVV10": {"on_each_member's_sign": {"agree": 3, "disagree": 0}, "on_each_pair's_order": {"agree": 3, "disagree": 0}, "mean_difference": 1.21, "mean_absolute_difference_as_percent_of_the_mean_size": 31.3, "mean_absolute_difference_in_changes_between_members_as_percent_of_their_mean_size": 2.5}, "HSE06 against r²SCAN+rVV10": {"on_each_member's_sign": {"agree": 3, "disagree": 0}, "on_each_pair's_order": {"agree": 3, "disagree": 0}, "mean_difference": 1.04, "mean_absolute_difference_as_percent_of_the_mean_size": 26.9, "mean_absolute_difference_in_changes_between_members_as_percent_of_their_mean_size": 6.2}}}, {"quantity": "the crystal's ionisation energy through the film's faces, as their mean, in eV", "methods_and_checks": [{"for": ["nothing"], "about": "Single points, in VASP unless another code is named, on r²SCAN+rVV10 structures that the learned potential PET-MAD searched, at 0 K with static nuclei. One-shot HSE06 is HSE06's energy and levels on r²SCAN+rVV10's orbitals, without self-consistency. The crystals' ionisation energies in HSE06, one-shot or self-consistent, against 9 from photoemission on oxides and GaN: 7% off on average (our mark is 10%), and 3 are too large in size; the changes between them are 71% off (mark 50%), and 24 of 27 go the right way. This missed our marks. A search with twice the effort, from another seed, found a lower form, by over 0.02 J/m², in 0 of 40 bare films that keep their phase. The largest gain was 0.00 J/m², or 0% of their mean surface energy. The records give the forms so found, but a film with no such start may have missed as much. One-shot gaps are wider than self-consistent ones by 10% in TiO2, 32% in CeO2, and within 5% of them in our other compounds that had both."}, {"for": ["1 × (F⁻ added on the polarisation's positive face and O replaced by F on its negative one)"], "about": "Single points, in VASP unless another code is named, on r²SCAN+rVV10 structures that the learned potential PET-MAD searched, at 0 K with static nuclei. One-shot HSE06 is HSE06's energy and levels on r²SCAN+rVV10's orbitals, without self-consistency. The crystals' ionisation energies in HSE06, one-shot or self-consistent, against 9 from photoemission on oxides and GaN: 7% off on average (our mark is 10%), and 3 are too large in size; the changes between them are 71% off (mark 50%), and 24 of 27 go the right way. This missed our marks. A search with twice the effort, from another seed, found a lower form, by over 0.02 J/m², in 3 of 34 films with an ending or moved ions that keep their phase. The largest gain was 0.09 J/m², or 8% of their mean surface energy. The records give the forms so found, but a film with no such start may have missed as much. One-shot gaps are wider than self-consistent ones by 10% in TiO2, 32% in CeO2, and within 5% of them in our other compounds that had both."}, {"for": ["1 × (OH⁻ added on the polarisation's positive face and H⁺ added on its negative one)"], "about": "Single points, in VASP unless another code is named, on r²SCAN+rVV10 structures that the learned potential PET-MAD searched, at 0 K with static nuclei. One-shot HSE06 is HSE06's energy and levels on r²SCAN+rVV10's orbitals, without self-consistency. The crystals' ionisation energies in HSE06, one-shot or self-consistent, against 9 from photoemission on oxides and GaN: 7% off on average (our mark is 10%), and 3 are too large in size; the changes between them are 71% off (mark 50%), and 24 of 27 go the right way. This missed our marks. A search with twice the effort, from another seed, found a lower form, by over 0.02 J/m², in 3 of 34 films with an ending or moved ions that keep their phase. The largest gain was 0.09 J/m², or 8% of their mean surface energy. The records give the forms so found, but a film with no such start may have missed as much. With hydrogen on the faces, the levels depend on which of several nearly tied arrangements is lowest. In 33 of our first 94 watered films with several forms, those within 0.1 eV of each other differed by over 0.5 eV in the vacuum's step, and by up to 1.9 eV, or 30% of an ionisation energy. One-shot gaps are wider than self-consistent ones by 10% in TiO2, 32% in CeO2, and within 5% of them in our other compounds that had both."}], "members": [{"member": "nothing", "note": "A film that we count as having left this phase is 0.51 J/m² lower in r²SCAN+rVV10. Its faces have over 11 μC/cm² of uncancelled charge. Any faces with which it leaves its phase are passed over, so its faces needn't be those that it has at other thicknesses."}, {"member": "1 × (F⁻ added on the polarisation's positive face and O replaced by F on its negative one)", "note": "The bare film that its change counts from lies on another cut of the crystal, so that change includes rearranging the film from one cut to the other. The bare film that its change counts from is only metastable, 0.51 J/m² over one that has left the phase, in r²SCAN+rVV10.", "r²SCAN+rVV10": 7.63, "one-shot HSE06": 8.39, "HSE06": 8.39}, {"member": "1 × (OH⁻ added on the polarisation's positive face and H⁺ added on its negative one)", "note": "The bare film that its change counts from lies on another cut of the crystal, so that change includes rearranging the film from one cut to the other. The bare film that its change counts from is only metastable, 0.51 J/m² over one that has left the phase, in r²SCAN+rVV10.", "r²SCAN+rVV10": 6.81, "one-shot HSE06": 7.56, "HSE06": 7.55}], "agreement": {"margin": 0.05, "all methods": {"on_each_member's_sign": {"agree": 2, "disagree": 0}, "on_each_pair's_order": {"agree": 1, "disagree": 0}}, "one-shot HSE06 against r²SCAN+rVV10": {"on_each_member's_sign": {"agree": 2, "disagree": 0}, "on_each_pair's_order": {"agree": 1, "disagree": 0}, "mean_difference": 0.755, "mean_absolute_difference_as_percent_of_the_mean_size": 10.5, "mean_absolute_difference_in_changes_between_members_as_percent_of_their_mean_size": 1.2}, "HSE06 against r²SCAN+rVV10": {"on_each_member's_sign": {"agree": 2, "disagree": 0}, "on_each_pair's_order": {"agree": 1, "disagree": 0}, "mean_difference": 0.75, "mean_absolute_difference_as_percent_of_the_mean_size": 10.4, "mean_absolute_difference_in_changes_between_members_as_percent_of_their_mean_size": 2.4}}}, {"quantity": "the mean surface stress, in N/m", "methods_and_checks": [{"for": ["nothing"], "about": "Single points, in VASP unless another code is named, on r²SCAN+rVV10 structures that the learned potential PET-MAD searched, at 0 K with static nuclei. One-shot HSE06 is HSE06's energy and levels on r²SCAN+rVV10's orbitals, without self-consistency. It hasn't been checked against measurements. A search with twice the effort, from another seed, found a lower form, by over 0.02 J/m², in 0 of 40 bare films that keep their phase. The largest gain was 0.00 J/m², or 0% of their mean surface energy. The records give the forms so found, but a film with no such start may have missed as much."}, {"for": ["1 × (F⁻ added on the polarisation's positive face and O replaced by F on its negative one)", "1 × (OH⁻ added on the polarisation's positive face and H⁺ added on its negative one)"], "about": "Single points, in VASP unless another code is named, on r²SCAN+rVV10 structures that the learned potential PET-MAD searched, at 0 K with static nuclei. One-shot HSE06 is HSE06's energy and levels on r²SCAN+rVV10's orbitals, without self-consistency. It hasn't been checked against measurements. A search with twice the effort, from another seed, found a lower form, by over 0.02 J/m², in 3 of 34 films with an ending or moved ions that keep their phase. The largest gain was 0.09 J/m², or 8% of their mean surface energy. The records give the forms so found, but a film with no such start may have missed as much."}], "members": [{"member": "nothing", "note": "A film that we count as having left this phase is 0.51 J/m² lower in r²SCAN+rVV10. Its faces have over 11 μC/cm² of uncancelled charge. Any faces with which it leaves its phase are passed over, so its faces needn't be those that it has at other thicknesses."}, {"member": "1 × (F⁻ added on the polarisation's positive face and O replaced by F on its negative one)", "note": "The bare film that its change counts from lies on another cut of the crystal, so that change includes rearranging the film from one cut to the other. The bare film that its change counts from is only metastable, 0.51 J/m² over one that has left the phase, in r²SCAN+rVV10.", "r²SCAN+rVV10": 1.68}, {"member": "1 × (OH⁻ added on the polarisation's positive face and H⁺ added on its negative one)", "note": "The bare film that its change counts from lies on another cut of the crystal, so that change includes rearranging the film from one cut to the other. The bare film that its change counts from is only metastable, 0.51 J/m² over one that has left the phase, in r²SCAN+rVV10.", "r²SCAN+rVV10": 1.78}]}, {"quantity": "the vacuum's level beside the polarisation's negative face, over that beside its positive one, in eV", "methods_and_checks": [{"for": ["nothing"], "about": "Single points, in VASP unless another code is named, on r²SCAN+rVV10 structures that the learned potential PET-MAD searched, at 0 K with static nuclei. One-shot HSE06 is HSE06's energy and levels on r²SCAN+rVV10's orbitals, without self-consistency. It hasn't been checked against measurements. A search with twice the effort, from another seed, found a lower form, by over 0.02 J/m², in 0 of 40 bare films that keep their phase. The largest gain was 0.00 J/m², or 0% of their mean surface energy. The records give the forms so found, but a film with no such start may have missed as much."}, {"for": ["1 × (F⁻ added on the polarisation's positive face and O replaced by F on its negative one)"], "about": "Single points, in VASP unless another code is named, on r²SCAN+rVV10 structures that the learned potential PET-MAD searched, at 0 K with static nuclei. One-shot HSE06 is HSE06's energy and levels on r²SCAN+rVV10's orbitals, without self-consistency. It hasn't been checked against measurements. A search with twice the effort, from another seed, found a lower form, by over 0.02 J/m², in 3 of 34 films with an ending or moved ions that keep their phase. The largest gain was 0.09 J/m², or 8% of their mean surface energy. The records give the forms so found, but a film with no such start may have missed as much."}, {"for": ["1 × (OH⁻ added on the polarisation's positive face and H⁺ added on its negative one)"], "about": "Single points, in VASP unless another code is named, on r²SCAN+rVV10 structures that the learned potential PET-MAD searched, at 0 K with static nuclei. One-shot HSE06 is HSE06's energy and levels on r²SCAN+rVV10's orbitals, without self-consistency. It hasn't been checked against measurements. A search with twice the effort, from another seed, found a lower form, by over 0.02 J/m², in 3 of 34 films with an ending or moved ions that keep their phase. The largest gain was 0.09 J/m², or 8% of their mean surface energy. The records give the forms so found, but a film with no such start may have missed as much. With hydrogen on the faces, the levels depend on which of several nearly tied arrangements is lowest. In 33 of our first 94 watered films with several forms, those within 0.1 eV of each other differed by over 0.5 eV in the vacuum's step, and by up to 1.9 eV, or 30% of an ionisation energy."}], "members": [{"member": "nothing", "note": "A film that we count as having left this phase is 0.51 J/m² lower in r²SCAN+rVV10. Its faces have over 11 μC/cm² of uncancelled charge. Any faces with which it leaves its phase are passed over, so its faces needn't be those that it has at other thicknesses.", "r²SCAN+rVV10": 0.68, "r²SCAN": 0.68, "PBEsol": 0.62, "LDA": 0.62}, {"member": "1 × (F⁻ added on the polarisation's positive face and O replaced by F on its negative one)", "note": "The bare film that its change counts from lies on another cut of the crystal, so that change includes rearranging the film from one cut to the other. The bare film that its change counts from is only metastable, 0.51 J/m² over one that has left the phase, in r²SCAN+rVV10.", "r²SCAN+rVV10": -1.93, "r²SCAN": -1.94, "PBEsol": -1.81, "LDA": -1.79}, {"member": "1 × (OH⁻ added on the polarisation's positive face and H⁺ added on its negative one)", "note": "The bare film that its change counts from lies on another cut of the crystal, so that change includes rearranging the film from one cut to the other. The bare film that its change counts from is only metastable, 0.51 J/m² over one that has left the phase, in r²SCAN+rVV10.", "r²SCAN+rVV10": -1.15, "r²SCAN": -1.16, "PBEsol": -1.02, "LDA": -0.97}], "agreement": {"margin": 0.05, "all methods": {"on_each_member's_sign": {"agree": 3, "disagree": 0}, "on_each_pair's_order": {"agree": 3, "disagree": 0}}, "r²SCAN against r²SCAN+rVV10": {"on_each_member's_sign": {"agree": 3, "disagree": 0}, "on_each_pair's_order": {"agree": 3, "disagree": 0}, "mean_difference": -0.00667, "mean_absolute_difference_as_percent_of_the_mean_size": 0.5, "mean_absolute_difference_in_changes_between_members_as_percent_of_their_mean_size": 0.4}, "PBEsol against r²SCAN+rVV10": {"on_each_member's_sign": {"agree": 3, "disagree": 0}, "on_each_pair's_order": {"agree": 3, "disagree": 0}, "mean_difference": 0.0633, "mean_absolute_difference_as_percent_of_the_mean_size": 8.2, "mean_absolute_difference_in_changes_between_members_as_percent_of_their_mean_size": 7.3}, "LDA against r²SCAN+rVV10": {"on_each_member's_sign": {"agree": 3, "disagree": 0}, "on_each_pair's_order": {"agree": 3, "disagree": 0}, "mean_difference": 0.0867, "mean_absolute_difference_as_percent_of_the_mean_size": 10.1, "mean_absolute_difference_in_changes_between_members_as_percent_of_their_mean_size": 9.2}}}, {"quantity": "the polar shift in the film's middle, as a percentage of the crystal's", "methods_and_checks": [{"for": ["nothing"], "about": "Single points, in VASP unless another code is named, on r²SCAN+rVV10 structures that the learned potential PET-MAD searched, at 0 K with static nuclei. One-shot HSE06 is HSE06's energy and levels on r²SCAN+rVV10's orbitals, without self-consistency. It hasn't been checked against measurements. A search with twice the effort, from another seed, found a lower form, by over 0.02 J/m², in 0 of 40 bare films that keep their phase. The largest gain was 0.00 J/m², or 0% of their mean surface energy. The records give the forms so found, but a film with no such start may have missed as much."}, {"for": ["1 × (F⁻ added on the polarisation's positive face and O replaced by F on its negative one)"], "about": "Single points, in VASP unless another code is named, on r²SCAN+rVV10 structures that the learned potential PET-MAD searched, at 0 K with static nuclei. One-shot HSE06 is HSE06's energy and levels on r²SCAN+rVV10's orbitals, without self-consistency. It hasn't been checked against measurements. A search with twice the effort, from another seed, found a lower form, by over 0.02 J/m², in 3 of 34 films with an ending or moved ions that keep their phase. The largest gain was 0.09 J/m², or 8% of their mean surface energy. The records give the forms so found, but a film with no such start may have missed as much."}, {"for": ["1 × (OH⁻ added on the polarisation's positive face and H⁺ added on its negative one)"], "about": "Single points, in VASP unless another code is named, on r²SCAN+rVV10 structures that the learned potential PET-MAD searched, at 0 K with static nuclei. One-shot HSE06 is HSE06's energy and levels on r²SCAN+rVV10's orbitals, without self-consistency. It hasn't been checked against measurements. A search with twice the effort, from another seed, found a lower form, by over 0.02 J/m², in 3 of 34 films with an ending or moved ions that keep their phase. The largest gain was 0.09 J/m², or 8% of their mean surface energy. The records give the forms so found, but a film with no such start may have missed as much. With hydrogen on the faces, the levels depend on which of several nearly tied arrangements is lowest. In 33 of our first 94 watered films with several forms, those within 0.1 eV of each other differed by over 0.5 eV in the vacuum's step, and by up to 1.9 eV, or 30% of an ionisation energy."}], "members": [{"member": "nothing", "note": "A film that we count as having left this phase is 0.51 J/m² lower in r²SCAN+rVV10. Its faces have over 11 μC/cm² of uncancelled charge. Any faces with which it leaves its phase are passed over, so its faces needn't be those that it has at other thicknesses.", "r²SCAN+rVV10": 72.0}, {"member": "1 × (F⁻ added on the polarisation's positive face and O replaced by F on its negative one)", "note": "The bare film that its change counts from lies on another cut of the crystal, so that change includes rearranging the film from one cut to the other. The bare film that its change counts from is only metastable, 0.51 J/m² over one that has left the phase, in r²SCAN+rVV10.", "r²SCAN+rVV10": 106.0}, {"member": "1 × (OH⁻ added on the polarisation's positive face and H⁺ added on its negative one)", "note": "The bare film that its change counts from lies on another cut of the crystal, so that change includes rearranging the film from one cut to the other. The bare film that its change counts from is only metastable, 0.51 J/m² over one that has left the phase, in r²SCAN+rVV10.", "r²SCAN+rVV10": 107.0}]}]}